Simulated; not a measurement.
{"formula": "BaPdCuSn2", "space_group": "P4/nmm", "property": "orbital make-up of the electronic states", "method": {"name": "r²SCAN, with Löwdin's projections of the states", "program": "our DFT code", "known_error": "In our tests on 61 crystals, our DFT code and VASP agreed within 0.05 eV on a centre and 1 point on a share nine times in ten, but another choice of orbitals often changes a share by 10 to 60% of itself, and typically moves a centre by 0.1 eV, or by 0.3 for an early metal's d and 0.7 for a metal's p."}, "notes": ["Our DFT code projects the states on free atoms' orbitals, made orthogonal by Löwdin's method, and our own script averages over energy, so counts and shares are approximate.", "A shell's centre is the mean energy of the middle 80% of its filled states, over all its element's atoms, and its marks are the means around their 10% and 90% points. Its count includes its share of the bonds, so a formally empty shell has one too.", "Energies are from the Fermi level, and states are counted down to −12 eV, or −17 for Ba 5p, Sn 5s and Sn 5p. A shell may have gaps between its marks, so its centre is a mean and needn't be a level. Weight in a distant band can pull a mark far out, and the centre too.", "Densities of states are of both spins, and are converged to about 5%, except beside narrow peaks and in dips. Those at the Fermi level are averaged over about 0.1 eV, so beside a steep edge they take in its tail.", "The rest of the states lies in shells that aren't named, such as most elements' outer s, or in no orbital, as between the atoms. Most metals' empty p shells aren't projected on, so their neighbours' counts and shares take in part of that weight.", "The empty d shell of Ba is projected on for the shares, and not for the counts.", "The d shell of Ba is wide enough to take in part of the neighbours' states, so its weight at the Fermi level can be too high.", "These states are calculated without spin–orbit coupling, which would split Ba 5p and Sn 5p."], "values": {"filled_shells": {"Ba 5p": {"electrons_per_atom": 6.0, "centre_eV": -13.36, "lower_mark_eV": -13.5, "upper_mark_eV": -12.6}, "Pd 4d": {"electrons_per_atom": 9.4, "centre_eV": -3.17, "lower_mark_eV": -4.3, "upper_mark_eV": -1.9}, "Cu 3d": {"electrons_per_atom": 9.8, "centre_eV": -2.95, "lower_mark_eV": -3.5, "upper_mark_eV": -2.3}, "Sn 5s": {"electrons_per_atom": 1.6, "centre_eV": -7.26, "lower_mark_eV": -9.0, "upper_mark_eV": -2.2}, "Sn 5p": {"electrons_per_atom": 3.1, "centre_eV": -2.43, "lower_mark_eV": -5.5, "upper_mark_eV": -0.4}}, "states_at_the_fermi_level_per_eV_per_atom": 0.49, "mean_states_per_eV_per_atom_in_ranges_from_the_fermi_level": {"−1.5 to 0 eV": 0.55, "−0.3 to 0 eV": 0.49, "0 to 0.3 eV": 0.45, "0 to 1.5 eV": 0.37}, "shares_at_the_fermi_level_percent": {"Sn 5p": 50, "Ba 5d": 23, "Pd 4d": 10, "Cu 3d": 5, "Sn 5s": 4, "the rest": 7}, "states_at_the_fermi_level_per_eV_per_atom_of_its_element": {"Ba 5d": 0.56, "Pd 4d": 0.26, "Cu 3d": 0.13, "Sn 5s": 0.048, "Sn 5p": 0.62}}, "structure": {"origin_choice": 2, "cell": {"a": 4.691, "c": 10.924}, "sites": [["Ba", "2c", 0.25, 0.25, 0.2423], ["Pd", "2c", 0.25, 0.25, 0.6287], ["Cu", "2a", 0.75, 0.25, 0], ["Sn", "2b", 0.75, 0.25, 0.5], ["Sn", "2c", 0.25, 0.25, 0.8824]], "relaxed_in": "r²SCAN", "starting_structure": "a calculated one from the Open Quantum Materials Database"}, "ground_state": {"method": "r²SCAN", "program": "our DFT code", "energy_above_hull_meV_per_atom": 48, "magnetic_order": "none"}, "notes_on_the_results": {"notes": ["Within 1.5 eV of the Fermi level the density of states, per eV and atom and averaged over about 0.1 eV, is highest (0.71) at −0.45 eV. Within 1.5 eV of the Fermi level it is lowest (0.19) at +1.40 eV."]}, "run_times": {"this_property": ["Our DFT code, r²SCAN single point with density of states, 2 runs (10 atoms, 256 k-points, 1,176-point k-mesh for the density of states): 21 to 26 s each on 16 vCPUs (AMD EPYC).", "Of these, the runs added for the analysis of the shells (methods run: r²SCAN) used 6.9 vCPU-minutes.", "Of these, the runs added for the analysis of the Fermi level (methods run: r²SCAN) used 5.6 vCPU-minutes.", "A calculation may also rest on runs that weren't added for it."]}}